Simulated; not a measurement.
{"formula": "BiCrO3", "space_group": "R3m", "property": "effective masses", "method": {"name": "r²SCAN+U without spin–orbit coupling or phonons, as the bare bands' conductivity masses, averaged over each edge's carriers at 300 K", "program": "The DFT code and BoltzTraP2 26.3.1", "known_error": "We have no test on magnets, whose masses depend strongly on the functional and the U."}, "notes": ["A carrier's mass is the harmonic mean over directions.", "The distance to the next band is the least at one k-point, among the states within 0.1 eV of the edge.", "Spin–orbit coupling on its heavy atoms can change the masses markedly.", "The moments are held in their order, which a real crystal may have lost at 300 K. Another order, even of nearly the same energy, can halve or double a heavy mass.", "These masses can depend strongly on the U, and with the same U two codes differed by a quarter in one of our tests. Real carriers in such a crystal may hop as small polarons, which are left out.", "The remaining notes are on the crystal's structure and ground state.", "In our tests on oxides, the gap in r²SCAN with a U missed measured ones by 0.5 eV on average, and was about as often too wide as too narrow.", "With spin–orbit coupling a gap in r²SCAN+U is usually too narrow, so it needn't be nearer the real one than the gap without.", "r²SCAN+U can choose the wrong magnetic order, or give one to a crystal that really has none."], "caution": "The crystal's structure or ground state is in some doubt; see the notes after the results.", "structure": {"cell": {"a": 5.53, "c": 6.977}, "sites": [["Bi", "3a", 0, 0, 0], ["Cr", "3a", 0, 0, 0.4234], ["O", "9b", 0.1586, 0.8414, 0.2332]], "relaxed_in": "r²SCAN+U (U = 1 eV on Cr)", "starting_structure": "a calculated one from the Open Quantum Materials Database"}, "values": {"electron_mass_mₑ": 0.39, "electron_masses_by_direction_mₑ": {"in the ab plane": 0.38, "along c": 0.44}, "electron_density_of_states_mass_mₑ": 0.81, "effective_density_of_conduction_states_at_300_K_per_cm3": 1.8e+19, "distance_to_the_next_conduction_band_of_its_spin_eV": 0.59, "hole_mass_mₑ": 3.0, "hole_masses_by_direction_mₑ": {"in the ab plane": 2.7, "along c": 3.9}, "hole_density_of_states_mass_mₑ": 9.5, "effective_density_of_valence_states_at_300_K_per_cm3": 7.4e+20, "distance_to_the_next_valence_band_of_its_spin_eV": 0.11}, "ground_state": {"method": "r²SCAN+U", "program": "dft", "energy_above_hull_meV_per_atom": 44, "magnetic_order": "antiferromagnetic"}, "notes_on_the_results": {"notes": ["The magnetic cell is twice as large as the crystal's primitive cell. That folds the bands, so the next band can be the same one, brought from another wavevector.", "The remaining notes are on the crystal's structure and ground state.", "The crystal's relaxation began in space group Cm with 5 atoms in the primitive cell, and ended within 0.03 Å of the higher symmetry of space group R3m.", "Another structure of this formula, one from the Materials Project in space group Pnma, lies 25 meV per atom below the crystal.", "Another structure of this formula, a measured one (COD 4004038) in space group C2/c, lies 24 meV per atom below the crystal."]}, "run_times": {"this_property": ["r²SCAN+U single point with band energies, 6 runs (10 atoms, 7×7×7 k-mesh, spin-polarised): from 7 s (bands at 49 k-points) to 62 s (bands at 245 k-points) on 16 vCPUs (Intel Xeon), summing to 2.5 min.", "r²SCAN+U single point with band energies (10 atoms, 7×7×7 k-mesh, bands at 1 k-point, spin-polarised): 22 s on 4 vCPUs (Intel Xeon).", "BoltzTraP2, band interpolation and Boltzmann transport (10 atoms, 8 bands, 656 irreducible k-points): 30 s on 4 vCPUs (AMD EPYC).", "Together these used 44 vCPU-minutes."]}}